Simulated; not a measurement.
{"material": "amorphous La₆₂Si₃₈ oxide", "family": "amorphous high-κ oxides", "design": {"base": "La", "second": "Si", "second_percent": 38, "third": null, "third_percent": 0, "fourth": null, "fourth_percent": 0, "nitrogen": 0}, "nominal_atomic_percent": {"La": 23.05, "O": 62.83, "Si": 14.13}, "method": "One cell of this glass, which learned potentials quenched from the melt and DFT then relaxed. One cell's values scatter about the glass's. Springs kept the hot anions from pairing. So fast a quench leaves more disorder than a real glass has, and the composition may really crystallise or unmix. VASP then calculated the cells in r²SCAN+rVV10 at one k-point, without spin. A cell counts as relaxed if no force is over 0.15 eV/Å. A learned potential proposes how the ions follow a strain or a field, and directions in which it slides are pinned. That can leave one cell's modulus a fifth too high. The moduli are Voigt's averages, an upper bound. Neighbours are counted within 1.32 times the cation's usual distance to its three nearest anions, and their means are over the cations. The mean bond length averages each kind of bond's median. The formation energy is from the elements' crystals and molecules, whose runs had their own cutoff and k-meshes, with no correction. The electrons' responses are plain r²SCAN's. The spectrum is of independent electrons on a finer mesh, with the empty bands raised by HSE06's shift. Tauc's line is fitted where α is 30,000 to 200,000 per cm, and no gap is given where it ends well below the cells' lowest transitions. The index is at 633 nm, from ε∞ in a finite field, with that spectrum's dispersion.", "check_against_measurements": {"summary": "Against measurements on dense films and bulk glasses of oxides and oxynitrides, this method's mean error, and its root-mean-square error in a change, were: density 1% low and 5% (45 cases); Young's modulus 18% low and 21% (29 cases); index 1% high and 3% (34 cases); dielectric constant κ 3% low and 37% (76 cases); Tauc gap 13% low and 23% (31 cases, and 1 with no value). Over amorphous materials of all sorts, they were 1% high and 2% for 50 bond lengths, and 1% high and 13% for 53 coordination numbers. No formation energy or thermal conductivity was compared.", "properties": {"density": {"bar": "met", "least_change_taken_as_resolved": "12%"}, "Young's modulus": {"bar": "missed, with an error in a change of 21% (23% among films), against a bar of 11% and 64% for predicting no change", "least_change_taken_as_resolved": "26%"}, "refractive index": {"bar": "missed, with an error in a change of 4.1% among films, against a bar of 3.5% and 19% for predicting no change", "least_change_taken_as_resolved": "7%"}, "dielectric constant κ": {"bar": "missed, with an error in a change of 37% (45% among films), against a bar of 15% and 90% for predicting no change", "least_change_taken_as_resolved": "57%"}, "Tauc gap": {"bar": "missed, with an error in a change of 23%, against a bar of 9% and 39% for predicting no change", "least_change_taken_as_resolved": "26%"}, "mean bond length": {"bar": "missed, with an error in a change of 2.7% among films, against a bar of 2% and 22% for predicting no change", "least_change_taken_as_resolved": "4%"}, "mean coordination number": {"bar": "missed, with an error in a change of 13% (15% among films), against a bar of 10% and 69% for predicting no change", "least_change_taken_as_resolved": "17%"}}}, "atoms_in_the_cell": {"La": 22, "O": 61, "Si": 14}, "density_g_per_cm3": 5.082, "youngs_modulus_gpa": 79.729, "mean_coordination": 5.861, "mean_bond_length_angstrom": 2.278, "formation_energy_ev_per_atom": -3.496, "static_dielectric_constant": 17.178, "refractive_index": 1.876, "tauc_gap_ev": 5.876, "bulk_modulus_gpa": 74.531, "shear_modulus_gpa": 30.161, "electronic_dielectric_constant": 3.439, "hse06_gap_between_levels_at_gamma_ev": 5.277, "failures": [], "structure_from_the_learned_potential": {"cubic_cell_side_angstrom": 11.33, "positions_angstrom": {"La": [[9.347, 5.043, 2.625], [11.086, 2.233, 11.238], [2.241, 0.223, 9.006], [2.408, 1.416, 2.508], [7.378, 8.508, 0.974], [9.504, 10.806, 6.661], [6.942, 0.908, 4.535], [1.698, 10.036, 5.195], [8.612, 3.192, 7.481], [10.91, 2.272, 4.632], [6.262, 7.899, 4.61], [4.052, 8.621, 10.402], [10.153, 10.779, 2.604], [6.356, 0.037, 9.183], [10.045, 6.174, 10.047], [4.766, 4.895, 2.653], [10.332, 10.049, 10.107], [5.494, 5.065, 8.134], [10.973, 6.169, 6.561], [3.332, 2.568, 6.035], [7.517, 8.064, 8.308], [3.395, 6.877, 6.172]], "O": [[0.936, 5.826, 9.019], [0.503, 10.286, 7.453], [6.352, 9.159, 10.396], [8.529, 8.64, 3.218], [1.582, 5.867, 4.977], [4.177, 10.792, 9.908], [5.605, 9.09, 2.478], [5.874, 3.127, 4.197], [10.632, 9.297, 4.708], [0.04, 1.452, 2.312], [8.211, 5.927, 0.725], [8.565, 3.398, 4.61], [1.267, 10.329, 2.911], [6.237, 4.189, 0.269], [10.704, 8.122, 8.451], [7.783, 0.62, 2.336], [10.561, 1.607, 7.066], [5.876, 9.727, 7.724], [7.718, 1.121, 6.76], [7.133, 5.394, 3.714], [1.753, 2.311, 7.86], [4.675, 2.543, 10.237], [6.813, 6.201, 9.852], [1.797, 9.051, 9.288], [5.771, 10.27, 5.226], [6.856, 4.331, 6.324], [5.807, 7.04, 6.936], [2.768, 4.294, 10.3], [5.698, 6.628, 0.915], [4.092, 11.284, 2.968], [0.123, 0.68, 9.771], [2.206, 1.818, 11.123], [0.12, 4.28, 3.463], [1.325, 7.921, 6.754], [4.602, 6.34, 4.28], [3.47, 8.881, 4.049], [11.21, 5.609, 0.88], [3.731, 4.586, 6.842], [3.728, 3.201, 1.294], [2.182, 6.637, 11.253], [8.454, 8.443, 5.883], [6.861, 1.596, 0.047], [0.947, 7.849, 1.899], [9.868, 6.685, 4.432], [4.649, 0.676, 6.981], [9.123, 5.688, 7.985], [9.147, 8.188, 10.828], [9.408, 0.478, 4.511], [0.593, 10.033, 0.528], [2.696, 3.641, 3.906], [2.149, 5.581, 2.341], [10.696, 3.305, 9.069], [1.71, 1.139, 4.868], [9.277, 0.452, 0.283], [3.153, 9.316, 1.406], [8.441, 10.265, 8.668], [6.953, 3.117, 9.224], [3.486, 9.651, 6.693], [3.582, 6.517, 9.063], [8.909, 2.901, 1.195], [0.016, 3.868, 6.561]], "Si": [[1.511, 9.363, 1.64], [2.326, 5.798, 9.799], [9.41, 8.237, 4.549], [6.746, 5.742, 0.058], [1.611, 4.858, 3.746], [1.241, 6.39, 1.245], [4.904, 10.415, 6.607], [7.079, 4.118, 4.741], [6.228, 2.893, 10.631], [0.201, 2.755, 7.77], [8.205, 1.451, 1.035], [4.135, 9.671, 2.807], [3.315, 2.985, 11.095], [0.821, 8.773, 8.032]]}}, "structure_relaxed_by_dft": {"cubic_cell_side_angstrom": 11.307, "positions_angstrom": {"La": [[9.332, 5.024, 2.607], [11.059, 2.231, 11.237], [2.229, 0.229, 8.986], [2.423, 1.397, 2.505], [7.371, 8.527, 0.978], [9.489, 10.8, 6.652], [6.899, 0.87, 4.528], [1.706, 10.016, 5.183], [8.589, 3.199, 7.444], [10.892, 2.275, 4.635], [6.294, 7.831, 4.595], [4.07, 8.615, 10.358], [10.145, 10.768, 2.598], [6.34, 0.07, 9.154], [10.021, 6.146, 10.019], [4.754, 4.887, 2.629], [10.314, 10.027, 10.098], [5.505, 5.073, 8.103], [10.946, 6.165, 6.536], [3.338, 2.57, 6.032], [7.543, 8.072, 8.296], [3.384, 6.884, 6.144]], "O": [[0.931, 5.836, 8.983], [0.502, 10.28, 7.424], [6.342, 9.199, 10.405], [8.538, 8.636, 3.193], [1.582, 5.858, 4.967], [4.158, 10.795, 9.883], [5.611, 9.061, 2.504], [5.861, 3.085, 4.168], [10.652, 9.28, 4.682], [0.058, 1.461, 2.313], [8.207, 5.905, 0.709], [8.558, 3.374, 4.592], [1.283, 10.32, 2.905], [6.206, 4.199, 0.257], [10.655, 8.12, 8.417], [7.747, 0.582, 2.336], [10.53, 1.611, 7.073], [5.847, 9.69, 7.754], [7.671, 1.127, 6.752], [7.121, 5.368, 3.682], [1.75, 2.326, 7.863], [4.654, 2.564, 10.185], [6.773, 6.224, 9.831], [1.773, 9.045, 9.281], [5.769, 10.196, 5.237], [6.834, 4.317, 6.287], [5.814, 7.04, 6.9], [2.725, 4.294, 10.296], [5.684, 6.636, 0.934], [4.097, 11.247, 3.009], [0.105, 0.694, 9.743], [2.195, 1.804, 11.098], [0.115, 4.276, 3.452], [1.311, 7.901, 6.738], [4.61, 6.321, 4.27], [3.445, 8.829, 4.044], [11.202, 5.582, 0.859], [3.742, 4.586, 6.83], [3.724, 3.185, 1.291], [2.182, 6.653, 11.22], [8.471, 8.432, 5.868], [6.814, 1.588, 0.061], [0.954, 7.823, 1.919], [9.853, 6.665, 4.409], [4.6, 0.639, 6.954], [9.086, 5.682, 7.968], [9.105, 8.169, 10.765], [9.395, 0.476, 4.504], [0.573, 10.003, 0.541], [2.685, 3.615, 3.906], [2.16, 5.554, 2.326], [10.664, 3.324, 9.086], [1.708, 1.127, 4.885], [9.243, 0.431, 0.288], [3.158, 9.296, 1.403], [8.424, 10.282, 8.654], [6.965, 3.103, 9.211], [3.477, 9.568, 6.694], [3.594, 6.505, 9.042], [8.873, 2.881, 1.207], [11.306, 3.871, 6.564]], "Si": [[1.513, 9.335, 1.642], [2.321, 5.801, 9.771], [9.424, 8.227, 4.522], [6.727, 5.754, 0.062], [1.611, 4.842, 3.735], [1.252, 6.376, 1.237], [4.887, 10.349, 6.61], [7.065, 4.084, 4.704], [6.206, 2.893, 10.608], [0.194, 2.763, 7.785], [8.164, 1.43, 1.04], [4.133, 9.631, 2.819], [3.298, 2.983, 11.064], [0.807, 8.762, 8.012]]}}, "run_times": ["melt and quench on the learned potential PET-MAD-S 1.6 (with VASP's single points, to correct its pressure), 6 runs (97 to 102 atoms): 7,015 to 8,743 s each on 4 vCPUs (AMD EPYC).", "r²SCAN+rVV10 relaxation in VASP, 6 runs (97 to 102 atoms): 494 to 1,021 s each on 16 vCPUs (AMD EPYC, Intel Xeon).", "r²SCAN response to a field in VASP, 4 runs (97 to 102 atoms): 2,004 to 4,502 s each on 16 vCPUs (AMD EPYC).", "r²SCAN+rVV10 force constants in VASP, 4 runs (97 to 102 atoms): 1,014 to 1,413 s each on 16 vCPUs (AMD EPYC, Intel Xeon).", "r²SCAN+rVV10 elastic constants in VASP, 6 runs (97 to 102 atoms): 1,483 to 2,812 s each on 16 vCPUs (AMD EPYC, Intel Xeon).", "HSE06 levels in VASP, 4 runs (97 to 102 atoms): 303 to 564 s each on 16 vCPUs (AMD EPYC, Intel Xeon).", "r²SCAN optical spectrum in VASP, 4 runs (97 to 102 atoms): 1,081 to 1,951 s each on 16 vCPUs (AMD EPYC)."]}